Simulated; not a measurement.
{"formula": "SnO2", "space_group": "Pnma", "property": "Mössbauer parameters", "of": {"nucleus": "119Sn"}, "method": {"name": "r²SCAN", "program": "dft", "known_error": "In our tests its isomer shifts missed 27 measured ones by 0.12 mm/s on average, and its splittings were typically a quarter off, and too large for tin(II)."}, "notes": ["The parameters are for atoms at rest. Velocities are for the γ ray of 23.87 keV. The splitting has the sign of eQVzz, for the excited level's tabulated quadrupole moment Q of −132 mb (Stone, IAEA, INDC(NDS)-0833, 2021). A site's number counts its element's sites in the structure's order.", "The isomer shift is against CaSnO₃ or SnO₂, from the density at the nucleus by a straight line that is fitted to the measured shifts of 27 sites. How well it ranks similar crystals hasn't been tested.", "Spin–orbit coupling is left out, which can move the gradients at and beside Sn. In our tests it moved some heavy elements' by next to nothing, and Bi's in Bi₂Se₃ by over half.", "Where the asymmetry is near 1, the signs and Vzz's axis say little.", "The remaining notes are on the crystal's structure and ground state.", "The gap of an oxide of Zn, Cd, In or tetravalent Sn in r²SCAN is often half the real one."], "structure": {"cell": {"a": 9.169, "b": 3.186, "c": 11.218}, "sites": [["Sn", "4c", 0.0593, 0.25, 0.1148], ["Sn", "4c", 0.0798, 0.25, 0.6058], ["O", "4c", 0.0752, 0.25, 0.9272], ["O", "4c", 0.2986, 0.25, 0.6481], ["O", "4c", 0.3838, 0.25, 0.9913], ["O", "4c", 0.4774, 0.25, 0.2148]], "relaxed_in": "r²SCAN", "starting_structure": "a calculated one from the Materials Project"}, "values": {"sites": {"Sn1": {"isomer_shift_mm_per_s": 0.17, "quadrupole_splitting_mm_per_s": -0.61, "Vzz_1e21_V_per_m2": 6.62, "asymmetry": 0.86, "Vzz_axis": "at 58° to its shortest bond (to O)"}, "Sn2": {"isomer_shift_mm_per_s": 0.15, "quadrupole_splitting_mm_per_s": 0.56, "Vzz_1e21_V_per_m2": -5.88, "asymmetry": 0.96, "Vzz_axis": "along b"}}, "mean_isomer_shift_mm_per_s": 0.16}, "ground_state": {"method": "r²SCAN", "program": "dft", "energy_above_hull_meV_per_atom": 123, "magnetic_order": "none"}, "notes_on_the_results": {"notes": ["By Löwdin's projections, Sn1's valence shell holds 0.83 s and 1.43 p electrons, of which the p orbital along the axis of Vzz holds 0.46 electrons, and the two across it 0.48 each on average; Sn2's valence shell holds 0.82 s and 1.42 p electrons, of which the p orbital along the axis of Vzz holds 0.48 electrons, and the two across it 0.47 each on average. These counts move charge from anions to cations, so they compare only between sites with like neighbours, and to about 0.03 electron. In our tests an imbalance of under 0.2 electron followed the gradient poorly. In a few test crystals an s electron was worth about +3.6 mm/s of shift, and a p electron −0.4.", "The remaining notes are on the crystal's structure and ground state.", "The crystal lies 123 meV per atom above another structure of this formula, one from the Materials Project in space group P4_2/mnm."]}, "run_times": {"this_property": ["r²SCAN single point with electric field gradients (24 atoms, 120 k-points): 43 s on 4 vCPUs (Intel Xeon).", "r²SCAN single point (24 atoms, 120 k-points): 57 s on 4 vCPUs (Intel Xeon).", "Together these used 6.7 vCPU-minutes."]}}